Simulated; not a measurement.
{"material": "I-42d SiO₂(100) on P6₃/mmc Ti(0001)", "what": "A dielectric film's permittivity, and the inverse capacitance of its ideal interface, calculated in r²SCAN+rVV10", "check_against_measurements": "The interface capacitance from this method failed its check against measurements, so it is only an ideal, abrupt interface's and shouldn't be taken for a real device's. On six measured capacitors it did worse than guessing, being about 60 m²/F too low for two of amorphous Al₂O₃, for which sapphire stood in, and from 7 too low to 9 too high for the others. The permittivities were far better than guessing, but also missed the bars that were set beforehand: the static one through a few crystals with soft modes, and the electronic one narrowly.", "cell": {"method": "Both lattices are from r²SCAN+rVV10 in VASP, and the electrode is strained to fit the film. This is the pair's smallest fit, whose faces needn't be those that would grow. The learned potential PET-MAD, with D3's dispersion, relaxed 32 placings and chose the endings and how the two lie. r²SCAN+rVV10 in our DFT code then relaxed the stack to 0.01 eV/Å, within any symmetry that it nearly had, and with the electrode's last 3 Å held where that potential left it. The DFT runs have no spin. It wasn't searched for unstable modes, and nothing tests whether the two would react.", "film": {"bulk_lattice_lengths_A": [4.886, 4.886, 7.298], "atoms": 108, "thickness_between_outer_atoms_A": 21.9, "plane_at_the_interface_before_relaxing": "2 O"}, "electrode": {"bulk_lattice_lengths_A": [2.93, 2.93, 4.638], "atoms": 50, "thickness_between_outer_atoms_A": 9.4, "plane_at_the_interface_before_relaxing": "10 Ti", "strain_in_the_plane": "−0.4% and −3.7%"}, "shortest_distance_across": "2.01 Å, from the electrode's Ti to the film's O"}, "definitions": "The permittivity is along the film's normal. For a film of thickness t, 1/C per area is t/(ε ε₀) plus this one interface's inverse capacitance, and a capacitor's other interface adds its own. t counts from where the film would begin if all its atoms had the density of its middle, and each Å by which that plane is moved into the film adds 11.29/ε m²/F. A negative value only means that the film acts thinner than t. The added oxide thickness is the same quantity in Å of SiO₂. The electrode's imperfect screening is included. A small part of that, the Fermi level's rise within its bands, was worked out from its levels outside the program. Here t counts from 1.06 Å above the electrode's highest atom. Our DFT code's own output counts t from the input's dielectric_boundary, midway between the two sides, and lacks that small part, so it prints another value.", "with_relaxed_ions": {"method": "r²SCAN+rVV10, on 5×2 k-points with 0.15 eV of Gaussian smearing. A charged sheet over the film draws in 3×10¹² electrons per cm², and the values come from a straight line through the potential's change in the film. The ions relax in its field, at 0 K, with the film free along its normal and in shear but clamped in its plane. Constant forces cancel those that the first relaxation left.", "program": "Our DFT code (PAW, 500 eV)", "known_error": "The permittivity was a median of 4% from measurements at room temperature, on 39 crystals, but four of the five measured above 30 came out 18 to 110% too high. The inverse capacitance failed its check, and in trials on about 40 stacks a thicker film, a tighter relaxation or an electrode's finer k-mesh moved it by up to 0.8 m²/F, but for one that then fell into another structure.", "errors_from_the_lines_bend_and_any_leak_alone": {"permittivity": 0.03, "inverse_capacitance_m2_per_F": 0.3}, "static_permittivity": 3.78, "inverse_interface_capacitance_m2_per_F": -2.7, "added_oxide_thickness_A": -0.9}, "with_frozen_ions": {"method": "r²SCAN+rVV10, on 5×2 k-points with 0.15 eV of Gaussian smearing. A charged sheet over the film draws in 3×10¹² electrons per cm², and the values come from a straight line through the potential's change in the film. The ions are frozen.", "program": "Our DFT code (PAW, 500 eV)", "known_error": "The permittivity was 5% too high on average, against 36 measured crystals. This inverse capacitance wasn't compared with measurements. A k-mesh twice as fine moved it by up to 0.3 m²/F on ten electrodes. VASP repeated it within 0.5 on five of the six stacks that had a value in both codes.", "errors_from_the_lines_bend_and_any_leak_alone": {"permittivity": 0.004, "inverse_capacitance_m2_per_F": 0.1}, "electronic_permittivity": 2.2, "inverse_interface_capacitance_m2_per_F": -2.9, "added_oxide_thickness_A": -1.0}, "bulk_crystal": {"method": "The dielectric response of the film's bulk crystal in r²SCAN+rVV10, along the film's normal, at 0 K and in a fixed cell", "program": "our DFT code", "known_error": "Against measurements, the electronic value was 5% too high on average (41 crystals). The static one was a median of 5% off (43), but up to 60% too high where a mode is soft, and over three times too high in rutile.", "pressure_at_this_lattice_GPa": -0.3, "static_permittivity": 3.75, "electronic_permittivity": 2.2}, "structure": {"about": "As relaxed above. The first 108 atoms are the film's.", "cell_in_the_plane_A": [[4.886, 0.0], [0.0, 14.596]], "symbols": "O O Si Si O O O O Si Si O O O O Si Si O O O O Si Si O O O O Si Si O O O O Si Si O O O O Si Si O O O O Si Si O O O O Si Si O O O O Si Si O O O O Si Si O O O O Si Si O O O O Si Si O O O O Si Si O O O O Si Si O O O O Si Si O O O O Si Si O O O O Si Si O O Ti Ti Ti Ti Ti Ti Ti Ti Ti Ti Ti Ti Ti Ti Ti Ti Ti Ti Ti Ti Ti Ti Ti Ti Ti Ti Ti Ti Ti Ti Ti Ti Ti Ti Ti Ti Ti Ti Ti Ti Ti Ti Ti Ti Ti Ti Ti Ti Ti Ti", "positions_A": "1.64 4.14 38.35; 3.64 6.06 37.79; 2.34 5.06 37.37; 4.74 14.04 36.87; 1.32 6.31 36.73; 4.33 0.68 35.97; 2.96 4.47 35.94; 1.24 2.50 35.31; 0.01 1.64 34.76; 2.44 3.47 34.80; 3.67 2.56 34.27; 1.86 4.32 33.55; 0.49 0.71 33.54; 3.65 6.14 32.89; 2.42 5.24 32.35; 4.86 7.07 32.36; 1.21 6.18 31.83; 4.34 0.65 31.07; 2.95 4.33 31.13; 1.19 2.49 30.43; 4.86 1.59 29.87; 2.41 3.42 29.91; 3.63 2.52 29.37; 1.86 4.36 28.72; 0.50 0.73 28.61; 3.60 6.20 28.03; 2.39 5.27 27.51; 0.01 -0.24 27.42; 1.16 6.17 26.96; 4.37 0.60 26.14; 2.93 4.34 26.31; 1.19 2.50 25.59; 4.87 1.61 24.98; 2.40 3.43 25.09; 3.62 2.54 24.54; 1.86 4.38 23.89; 0.51 0.85 23.66; 3.78 5.96 23.06; 2.46 5.16 22.62; -0.02 -0.15 22.51; 1.34 6.18 22.07; 4.38 0.63 21.19; 2.81 4.10 21.45; 0.77 2.77 20.40; 4.62 1.62 19.93; 2.20 3.44 20.11; 3.21 2.33 19.56; 2.03 4.60 18.99; 0.25 0.89 18.61; 4.01 6.27 18.31; 2.70 5.47 17.84; -0.09 -0.24 17.43; 1.54 6.49 17.26; 3.09 4.57 16.51; 1.65 11.50 38.39; 3.66 13.39 37.77; 2.35 12.39 37.38; 4.73 6.74 36.90; 1.34 13.62 36.70; 4.32 7.99 36.03; 2.98 11.75 35.98; 1.23 9.81 35.34; 0.00 8.93 34.81; 2.44 10.76 34.83; 3.66 9.84 34.30; 1.88 11.63 33.59; 0.49 7.97 33.61; 3.63 13.48 32.89; 2.42 12.55 32.38; 4.86 -0.22 32.33; 1.19 13.45 31.83; 4.33 7.99 31.15; 2.97 11.62 31.18; 1.18 9.82 30.46; 4.85 8.91 29.93; 2.41 10.73 29.95; 3.62 9.81 29.40; 1.89 11.69 28.77; 0.49 8.01 28.70; 3.68 13.45 27.98; 2.45 12.53 27.51; -0.06 7.09 27.48; 1.25 13.44 26.93; 4.30 7.99 26.25; 2.97 11.52 26.37; 1.17 9.80 25.52; 4.82 8.89 25.01; 2.41 10.72 25.08; 3.60 9.81 24.48; 1.91 11.78 23.98; 0.45 7.95 23.80; 3.62 13.62 23.13; 2.42 12.63 22.70; 0.04 6.99 22.57; 1.18 13.45 22.09; 4.37 7.84 21.32; 2.99 11.61 21.59; 1.18 9.81 20.91; 4.89 8.92 20.23; 2.42 10.70 20.39; 3.62 9.81 19.80; 1.90 11.63 19.18; 0.60 8.26 18.89; 3.90 13.23 18.35; 2.53 12.49 17.99; 0.10 7.42 17.56; 1.43 13.57 17.47; 2.64 11.60 16.59; 1.70 1.39 6.00; 0.93 14.53 8.20; 1.65 1.38 10.54; 1.06 14.51 12.89; 1.51 1.42 15.23; 1.70 4.31 6.00; 0.93 2.85 8.20; 1.64 4.35 10.64; 0.79 2.73 12.88; 1.68 4.15 15.02; 4.14 2.85 6.00; 3.38 1.39 8.20; 4.04 2.85 10.56; 3.24 1.61 13.00; 4.08 2.96 15.45; 1.70 7.23 6.00; 0.93 5.77 8.20; 1.65 7.24 10.62; 0.98 5.91 13.07; 1.75 7.40 15.38; 4.14 5.77 6.00; 3.38 4.31 8.20; 4.13 5.78 10.58; 3.48 4.35 12.94; 4.15 5.77 15.15; 1.70 10.15 6.00; 0.93 8.69 8.20; 1.69 10.18 10.63; 0.99 8.75 13.01; 1.69 10.22 15.36; 4.14 8.69 6.00; 3.38 7.23 8.20; 4.11 8.72 10.61; 3.38 7.23 12.91; 4.23 8.58 15.22; 1.70 13.07 6.00; 0.93 11.61 8.20; 1.63 13.04 10.59; 0.93 11.65 13.05; 1.59 13.20 15.42; 4.14 11.61 6.00; 3.38 10.15 8.20; 4.13 11.57 10.61; 3.40 10.15 13.08; 4.13 11.72 15.26; 4.14 14.53 6.00; 3.38 13.07 8.20; 4.06 14.58 10.70; 3.33 12.94 12.91; 4.12 0.01 14.93"}, "run_times": ["structure search with the learned potential PET-MAD and D3 (158 atoms): 378 s on 16 vCPUs (Intel Xeon).", "r²SCAN+rVV10 relaxation of the stack in our DFT code (158 atoms): 856 s on 32 vCPUs (AMD EPYC).", "r²SCAN+rVV10 gating of the stack with frozen ions in our DFT code (158 atoms): 413 s on 32 vCPUs (AMD EPYC).", "r²SCAN+rVV10 gating of the stack with relaxed ions in our DFT code (158 atoms): 2,238 s on 60 vCPUs (AMD EPYC).", "r²SCAN+rVV10 dielectric response of the bulk crystal in our DFT code (6 atoms): 30 s on 16 vCPUs (AMD EPYC)."]}